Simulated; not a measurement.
{"pair": "Al–Cs", "atomic_numbers": [13, 55], "series": ["Short-range repulsion between Al and another atom", "Short-range repulsion between Cs and another atom"], "about": "The energy of two neutral atoms as they're pushed together, over that of the separate atoms in the same method. It sets how an ion scatters and slows in plasma etching, sputtering and implantation. Each value is that of the lowest electronic state found with the nuclei at rest. A real collision can be too fast to stay in that state, and can eject electrons, and in a solid the neighbours change the last few eV.", "method": "All-electron calculations in PySCF, spin-unrestricted, with scalar relativity (spin-free X2C), Gaussian nuclei, density fitting and no spin–orbit coupling. The basis is Dyall's uncontracted all-electron triple-zeta one, to which we added even-tempered diffuse functions, and d and f functions in its gaps. It has no counterpoise correction. Of the functionals, r²SCAN is the main one, and only ωB97M-V has a term for dispersion.", "search": "At each distance r²SCAN searched the spins and the numbers of filled σ, π, δ and φ orbitals, in the like double-zeta basis, with real orbitals and the symmetry C2v. It moved one electron at a time, tried the neighbouring distances' configurations and orbitals, and tried opposite spins on the two atoms. The other methods ranked up to twelve of its configurations within 2 eV of its lowest, in that basis. Its own lowest few and each of theirs were then run in the triple-zeta basis, where each method gives its lowest. They all start from r²SCAN's orbitals, so they can miss a state that it puts higher or lacks, as where Hartree–Fock would part the two spins further, or slide into another of the same symmetry. No solution's stability was tested, so one may be a saddle point, and too high. For each free atom, up to eight within 2 eV were run in every method. A d-block atom was also run from every high-spin filling of its s and d orbitals, and of their hybrids. Under about 100 eV, Hartree–Fock then made a like search of its own for the pair, and gives the lower of its two results. MP2 and CCSD(T) weren't run on that search's states.", "correlated_methods": "CCSD(T) is unrestricted MP2 in the triple-zeta basis, plus the difference between CCSD(T) and MP2 in the double-zeta one, without its highest empty orbitals. For the pair it's the lowest over the configurations that are lowest in r²SCAN, ωB97M-V or MP2. A run with an amplitude over 0.6 has broken down, and isn't counted, for the pair or for an atom. CCSD(T) also needs the same Hartree–Fock determinant in both bases. So under 100 eV it isn't given where a jump in the difference between their MP2 correlation energies suggests otherwise, as at about 0.2% of points. MP2 and CCSD(T) correlate the outer 28 of the 68 electrons, and are given only at distances where a gap still lies between those and the rest. In MP2 tests of four heavy pairs that freeze shallow shells, that raised the repulsion by up to 4% at 20 to 110 eV, and by up to 16% at a few eV.", "formulas": "ZBL, Kr–C and Molière aren't calculations of this pair. They're the general screened Coulomb formulas that simulators of sputtering and implantation use, with the last two on Firsov's screening length, as in SDTrimSP's manual (Mutzke et al., report IPP 2019-02).", "numerical_checks": "A sample of 89 pairs was searched again, about twice as widely. Atoms with open d shells are the hardest to search, and there is one such atom in 39 of those pairs, and two in 14. Of the sample's 1845 distances, the second search was over 0.05 eV lower at 5 (at worst by 0.08 eV, for Mg–La at 2.2 Å, or 4% of its energy of 2.11 eV), and the first at 4 (at worst by 0.12 eV, for Br–Zr at 2 Å, or 7.1% of its energy of -1.67 eV). At 24 test geometries of 12 pairs, a much finer grid, exact integrals on the same density, and dropping fewer nearly dependent functions each moved r²SCAN's repulsion by at most 0.004 eV, and at most 0.7%.", "lab_check": "This sort of pair hasn't been checked against measurements, which we have only for pairs of noble gases. Pairs of noble gases missed our check against 26 curves of 14 pairs, which were fitted to the scattering of fast beams between 1954 and 1974, and mostly come from one review (Leonas, Sov. Phys. Usp. 15, 266 (1973)). At the middles of those curves, from 0.4 to 78 eV, r²SCAN's closest approach is off by a mean 5.4% (the mark was 5%, the signed mean is +3.7% and the worst 13%), CCSD(T)'s by 5.4% and the ZBL formula's by 9.7%. In its changes between pairs, of a mean 0.61 Å, r²SCAN is off by 21% (the mark was a third), with the right sign in 219 of the 222 over 0.1 Å.", "free_atoms_in_r²SCAN": {"Al": {"spin": 1, "highest_filled_level_eV": -3.33}, "Cs": {"spin": 1, "highest_filled_level_eV": -2.32}}, "energies_eV": [{"distance_Å": 0.25, "r²SCAN": 7567.2, "LDA": 7548.6, "PBE0": 7564.4, "ωB97M-V": 7568.6, "Hartree–Fock": 7581.5, "ZBL": 7690.5, "Kr–C": 7485.1, "Molière": 7473.3}, {"distance_Å": 0.3, "r²SCAN": 5045.4, "LDA": 5029.0, "PBE0": 5043.5, "ωB97M-V": 5047.4, "Hartree–Fock": 5060.7, "ZBL": 5004.8, "Kr–C": 4898.2, "Molière": 5058.8}, {"distance_Å": 0.35, "r²SCAN": 3478.4, "LDA": 3463.9, "PBE0": 3476.7, "ωB97M-V": 3480.5, "Hartree–Fock": 3493.5, "ZBL": 3398.3, "Kr–C": 3337.6, "Molière": 3584.0}, {"distance_Å": 0.4, "r²SCAN": 2449.5, "LDA": 2436.5, "PBE0": 2448.1, "ωB97M-V": 2451.3, "Hartree–Fock": 2463.8, "MP2": 2457.6, "CCSD(T)": 2458.0, "ZBL": 2385.3, "Kr–C": 2345.3, "Molière": 2622.2}, {"distance_Å": 0.45, "r²SCAN": 1776.5, "LDA": 1765.3, "PBE0": 1775.8, "ωB97M-V": 1778.5, "Hartree–Fock": 1791.3, "ZBL": 1719.6, "Kr–C": 1689.2, "Molière": 1963.6}, {"distance_Å": 0.5, "r²SCAN": 1326.0, "LDA": 1316.3, "PBE0": 1325.4, "ωB97M-V": 1327.9, "Hartree–Fock": 1339.4, "ZBL": 1267.2, "Kr–C": 1241.8, "Molière": 1496.0}, {"distance_Å": 0.6, "r²SCAN": 793.7, "LDA": 785.7, "PBE0": 793.3, "ωB97M-V": 794.7, "Hartree–Fock": 804.9, "ZBL": 724.6, "Kr–C": 705.2, "Molière": 900.4}, {"distance_Å": 0.7, "r²SCAN": 487.0, "LDA": 481.1, "PBE0": 486.8, "ωB97M-V": 488.1, "Hartree–Fock": 496.0, "ZBL": 436.5, "Kr–C": 421.6, "Molière": 560.3}, {"distance_Å": 0.8, "r²SCAN": 305.3, "LDA": 301.0, "PBE0": 305.4, "ωB97M-V": 306.4, "Hartree–Fock": 311.6, "MP2": 307.7, "CCSD(T)": 308.0, "ZBL": 273.3, "Kr–C": 262.1, "Molière": 356.6}, {"distance_Å": 0.9, "r²SCAN": 200.4, "LDA": 197.4, "PBE0": 200.7, "ωB97M-V": 201.5, "Hartree–Fock": 205.0, "MP2": 202.2, "CCSD(T)": 202.3, "ZBL": 176.3, "Kr–C": 167.8, "Molière": 230.7}, {"distance_Å": 1.0, "r²SCAN": 138.2, "LDA": 135.7, "PBE0": 138.4, "ωB97M-V": 139.1, "Hartree–Fock": 141.8, "MP2": 139.2, "CCSD(T)": 139.4, "ZBL": 116.5, "Kr–C": 109.9, "Molière": 151.2}, {"distance_Å": 1.1, "r²SCAN": 98.39, "LDA": 96.34, "PBE0": 98.49, "ωB97M-V": 99.04, "Hartree–Fock": 101.9, "MP2": 98.96, "CCSD(T)": 99.1, "ZBL": 78.65, "Kr–C": 73.22, "Molière": 100.1}, {"distance_Å": 1.2, "r²SCAN": 70.84, "LDA": 69.05, "PBE0": 70.91, "ωB97M-V": 71.38, "Hartree–Fock": 74.04, "MP2": 71.33, "CCSD(T)": 71.49, "ZBL": 54.06, "Kr–C": 49.45, "Molière": 66.8}, {"distance_Å": 1.3, "r²SCAN": 51.0, "LDA": 49.43, "PBE0": 51.05, "ωB97M-V": 51.47, "Hartree–Fock": 53.94, "MP2": 51.45, "CCSD(T)": 51.61, "ZBL": 37.76, "Kr–C": 33.75, "Molière": 44.91}, {"distance_Å": 1.4, "r²SCAN": 36.49, "LDA": 35.15, "PBE0": 36.54, "ωB97M-V": 36.92, "Hartree–Fock": 39.16, "MP2": 36.92, "CCSD(T)": 37.08, "ZBL": 26.78, "Kr–C": 23.23, "Molière": 30.37}, {"distance_Å": 1.5, "r²SCAN": 25.95, "LDA": 24.84, "PBE0": 26.02, "ωB97M-V": 26.36, "Hartree–Fock": 28.36, "MP2": 26.4, "CCSD(T)": 26.53, "ZBL": 19.25, "Kr–C": 16.1, "Molière": 20.64}, {"distance_Å": 1.6, "r²SCAN": 18.37, "LDA": 17.49, "PBE0": 18.48, "ωB97M-V": 18.79, "Hartree–Fock": 20.56, "MP2": 18.87, "CCSD(T)": 18.97, "ZBL": 14.02, "Kr–C": 11.22, "Molière": 14.09}, {"distance_Å": 1.8, "r²SCAN": 9.131, "LDA": 8.592, "PBE0": 9.293, "ωB97M-V": 9.585, "Hartree–Fock": 10.98, "MP2": 9.717, "CCSD(T)": 9.758, "ZBL": 7.692, "Kr–C": 5.524, "Molière": 6.642}, {"distance_Å": 2.0, "r²SCAN": 4.433, "LDA": 4.098, "PBE0": 4.618, "ωB97M-V": 4.912, "Hartree–Fock": 6.035, "MP2": 5.065, "CCSD(T)": 5.066, "ZBL": 4.388, "Kr–C": 2.758, "Molière": 3.17}, {"distance_Å": 2.2, "r²SCAN": 1.974, "LDA": 1.748, "PBE0": 2.153, "ωB97M-V": 2.438, "Hartree–Fock": 3.37, "MP2": 2.599, "CCSD(T)": 2.576, "ZBL": 2.584, "Kr–C": 1.392, "Molière": 1.528}, {"distance_Å": 2.4, "r²SCAN": 0.648, "LDA": 0.482, "PBE0": 0.802, "ωB97M-V": 1.055, "Hartree–Fock": 1.84, "MP2": 1.222, "CCSD(T)": 1.187, "ZBL": 1.561, "Kr–C": 0.709, "Molière": 0.743}, {"distance_Å": 2.6, "r²SCAN": -0.074, "LDA": -0.195, "PBE0": 0.054, "ωB97M-V": 0.265, "Hartree–Fock": 0.927, "MP2": 0.433, "CCSD(T)": 0.396, "ZBL": 0.961, "Kr–C": 0.363, "Molière": 0.364}, {"distance_Å": 2.8, "r²SCAN": -0.457, "LDA": -0.529, "PBE0": -0.339, "ωB97M-V": -0.168, "Hartree–Fock": 0.388, "MP2": -0.002, "CCSD(T)": -0.037, "ZBL": 0.602, "Kr–C": 0.187, "Molière": 0.179}], "closest_approach": {"about": "The turning point of a head-on collision with that energy in the centre-of-mass frame, by interpolating each method's energies.", "values": [{"energy_eV": 1, "distance_Å": {"r²SCAN": 2.334, "LDA": 2.303, "PBE0": 2.362, "ωB97M-V": 2.411, "Hartree–Fock": 2.58, "MP2": 2.447, "CCSD(T)": 2.438, "ZBL": 2.584, "Kr–C": 2.298, "Molière": 2.317}, "formulas'_errors_in_%_of_r²SCAN's_distance": {"ZBL": 10.7, "Kr–C": -1.6, "Molière": -0.7}, "of_the_methods_but_Hartree–Fock": {"spread_in_%_of_r²SCAN's_distance": 6.2, "against_ZBL": "all stop the atoms closer together"}}, {"energy_eV": 3, "distance_Å": {"r²SCAN": 2.101, "LDA": 2.078, "PBE0": 2.117, "ωB97M-V": 2.143, "Hartree–Fock": 2.239, "MP2": 2.159, "CCSD(T)": 2.157, "ZBL": 2.143, "Kr–C": 1.976, "Molière": 2.015}, "formulas'_errors_in_%_of_r²SCAN's_distance": {"ZBL": 2.0, "Kr–C": -6.0, "Molière": -4.1}, "of_the_methods_but_Hartree–Fock": {"spread_in_%_of_r²SCAN's_distance": 3.8, "against_ZBL": "they disagree on the sign"}}, {"energy_eV": 10, "distance_Å": {"r²SCAN": 1.774, "LDA": 1.758, "PBE0": 1.779, "ωB97M-V": 1.787, "Hartree–Fock": 1.831, "MP2": 1.791, "CCSD(T)": 1.793, "ZBL": 1.711, "Kr–C": 1.632, "Molière": 1.691}, "formulas'_errors_in_%_of_r²SCAN's_distance": {"ZBL": -3.6, "Kr–C": -8.0, "Molière": -4.7}, "of_the_methods_but_Hartree–Fock": {"spread_in_%_of_r²SCAN's_distance": 2.0, "against_ZBL": "all stop the atoms farther apart"}}, {"energy_eV": 30, "distance_Å": {"r²SCAN": 1.458, "LDA": 1.446, "PBE0": 1.458, "ωB97M-V": 1.462, "Hartree–Fock": 1.483, "MP2": 1.462, "CCSD(T)": 1.463, "ZBL": 1.366, "Kr–C": 1.331, "Molière": 1.403}, "formulas'_errors_in_%_of_r²SCAN's_distance": {"ZBL": -6.3, "Kr–C": -8.7, "Molière": -3.7}, "of_the_methods_but_Hartree–Fock": {"spread_in_%_of_r²SCAN's_distance": 1.2, "against_ZBL": "all stop the atoms farther apart"}}, {"energy_eV": 100, "distance_Å": {"r²SCAN": 1.095, "LDA": 1.089, "PBE0": 1.095, "ωB97M-V": 1.097, "Hartree–Fock": 1.106, "MP2": 1.097, "CCSD(T)": 1.097, "ZBL": 1.038, "Kr–C": 1.023, "Molière": 1.1}, "formulas'_errors_in_%_of_r²SCAN's_distance": {"ZBL": -5.2, "Kr–C": -6.6, "Molière": 0.5}, "of_the_methods_but_Hartree–Fock": {"spread_in_%_of_r²SCAN's_distance": 0.8, "against_ZBL": "all stop the atoms farther apart"}}, {"energy_eV": 300, "distance_Å": {"r²SCAN": 0.804, "LDA": 0.801, "PBE0": 0.804, "ωB97M-V": 0.805, "Hartree–Fock": 0.809, "MP2": 0.806, "CCSD(T)": 0.806, "ZBL": 0.78, "Kr–C": 0.771, "Molière": 0.839}, "formulas'_errors_in_%_of_r²SCAN's_distance": {"ZBL": -3.0, "Kr–C": -4.1, "Molière": 4.4}, "of_the_methods_but_Hartree–Fock": {"spread_in_%_of_r²SCAN's_distance": 0.7, "against_ZBL": "all stop the atoms farther apart"}}, {"energy_eV": 1000, "distance_Å": {"r²SCAN": 0.554, "LDA": 0.552, "PBE0": 0.554, "ωB97M-V": 0.554, "Hartree–Fock": 0.556, "ZBL": 0.541, "Kr–C": 0.537, "Molière": 0.579}, "formulas'_errors_in_%_of_r²SCAN's_distance": {"ZBL": -2.3, "Kr–C": -3.0, "Molière": 4.5}, "of_the_methods_but_Hartree–Fock": {"spread_in_%_of_r²SCAN's_distance": 0.4, "against_ZBL": "all stop the atoms farther apart"}}, {"energy_eV": 3000, "distance_Å": {"r²SCAN": 0.3707, "LDA": 0.37, "PBE0": 0.3706, "ωB97M-V": 0.3708, "Hartree–Fock": 0.3714, "ZBL": 0.3671, "Kr–C": 0.3647, "Molière": 0.3779}, "formulas'_errors_in_%_of_r²SCAN's_distance": {"ZBL": -1.0, "Kr–C": -1.6, "Molière": 2.0}, "of_the_methods_but_Hartree–Fock": {"spread_in_%_of_r²SCAN's_distance": 0.2, "against_ZBL": "all stop the atoms farther apart"}}]}, "momentum_transfer_cross_section": {"about": "The classical scattering integral of 1 − cos θ over the impact area, at that energy in the centre-of-mass frame, by our own quadrature. A calculated curve counts only where it's positive, so the pair's attraction is left out. The nuclear stopping is the energy that the moving atom loses to one at rest, integrated over the impact area, and so is that area times half its loss in a head-on collision. It's for the elements' mean masses, and leaves out electronic stopping.", "values": [{"energy_eV": 100, "area_Å²": {"r²SCAN": 4.59, "LDA": 4.53, "PBE0": 4.59, "ωB97M-V": 4.6, "Hartree–Fock": 4.69, "MP2": 4.6, "CCSD(T)": 4.6, "ZBL": 4.01, "Kr–C": 3.88, "Molière": 4.43}, "formulas'_errors_in_%_of_r²SCAN's_area": {"ZBL": -12.6, "Kr–C": -15.4, "Molière": -3.5}, "nuclear_stopping": {"Al on Cs": {"energy_in_the_laboratory_eV": 120, "eV_Å²": {"r²SCAN": 155.0, "ZBL": 135.0}}, "Cs on Al": {"energy_in_the_laboratory_eV": 593, "eV_Å²": {"r²SCAN": 763.0, "ZBL": 667.0}}}}, {"energy_eV": 300, "area_Å²": {"r²SCAN": 2.53, "LDA": 2.5, "PBE0": 2.53, "ωB97M-V": 2.53, "Hartree–Fock": 2.56, "MP2": 2.54, "CCSD(T)": 2.54, "ZBL": 2.33, "Kr–C": 2.28, "Molière": 2.68}, "formulas'_errors_in_%_of_r²SCAN's_area": {"ZBL": -7.7, "Kr–C": -9.8, "Molière": 6.2}, "nuclear_stopping": {"Al on Cs": {"energy_in_the_laboratory_eV": 361, "eV_Å²": {"r²SCAN": 256.0, "ZBL": 236.0}}, "Cs on Al": {"energy_in_the_laboratory_eV": 1778, "eV_Å²": {"r²SCAN": 1260.0, "ZBL": 1160.0}}}}, {"energy_eV": 1000, "area_Å²": {"r²SCAN": 1.25, "LDA": 1.24, "PBE0": 1.25, "ωB97M-V": 1.25, "Hartree–Fock": 1.26, "ZBL": 1.17, "Kr–C": 1.15, "Molière": 1.36}, "formulas'_errors_in_%_of_r²SCAN's_area": {"ZBL": -5.8, "Kr–C": -7.4, "Molière": 9.4}, "nuclear_stopping": {"Al on Cs": {"energy_in_the_laboratory_eV": 1203, "eV_Å²": {"r²SCAN": 421.0, "ZBL": 396.0}}, "Cs on Al": {"energy_in_the_laboratory_eV": 5926, "eV_Å²": {"r²SCAN": 2070.0, "ZBL": 1950.0}}}}, {"energy_eV": 3000, "area_Å²": {"r²SCAN": 0.584, "LDA": 0.581, "PBE0": 0.584, "ωB97M-V": 0.584, "Hartree–Fock": 0.587, "ZBL": 0.568, "Kr–C": 0.561, "Molière": 0.63}, "formulas'_errors_in_%_of_r²SCAN's_area": {"ZBL": -2.7, "Kr–C": -3.9, "Molière": 7.9}, "nuclear_stopping": {"Al on Cs": {"energy_in_the_laboratory_eV": 3609, "eV_Å²": {"r²SCAN": 591.0, "ZBL": 575.0}}, "Cs on Al": {"energy_in_the_laboratory_eV": 17777, "eV_Å²": {"r²SCAN": 2910.0, "ZBL": 2830.0}}}}]}, "electronic_states": {"about": "In r²SCAN. The screening is the energy as a share of the bare nuclei's repulsion. The spin is the excess of electrons with one spin over those with the other, or 2S. Where S² is well over S(S + 1), the determinant mixes several spin states, and its spin needn't be the true ground state's. Other methods' spins are given where their lowest configuration's differs. A dipole is positive if the second atom's end is. The next configuration's energy is over the lowest's, and is given only where one that was run lies within 1 eV. It has to differ in its numbers of σ, π, δ or φ electrons, or of doubly filled orbitals.", "values": [{"distance_Å": 0.25, "screening": 0.184, "electrons": "27 σ, 29 π, 12 δ", "spin": 2, "S²": 2.0, "highest_filled_level_eV": -2.92, "dipole_D": 0.4, "next_configuration_eV": 0.26, "starts_tried": 17}, {"distance_Å": 0.3, "screening": 0.147, "electrons": "26 σ, 30 π, 12 δ", "spin": 2, "S²": 2.0, "highest_filled_level_eV": -2.3, "dipole_D": -4.44, "next_configuration_eV": 0.06, "starts_tried": 15}, {"distance_Å": 0.35, "screening": 0.118, "electrons": "26 σ, 30 π, 12 δ", "spin": 2, "S²": 2.01, "highest_filled_level_eV": -2.49, "dipole_D": -3.98, "next_configuration_eV": 0.59, "starts_tried": 18}, {"distance_Å": 0.4, "screening": 0.0952, "electrons": "26 σ, 30 π, 12 δ", "spin": 2, "S²": 2.01, "highest_filled_level_eV": -2.73, "dipole_D": -3.49, "next_configuration_eV": 0.04, "starts_tried": 21}, {"distance_Å": 0.45, "screening": 0.0776, "electrons": "28 σ, 29 π, 11 δ", "spin": 2, "S²": 2.02, "highest_filled_level_eV": -2.44, "dipole_D": -1.46, "spin_in_other_methods": {"Hartree–Fock": 4}, "starts_tried": 30}, {"distance_Å": 0.5, "screening": 0.0644, "electrons": "28 σ, 30 π, 10 δ", "spin": 4, "S²": 6.01, "highest_filled_level_eV": -3.22, "dipole_D": -2.04, "spin_in_other_methods": {"LDA": 2}, "next_configuration_eV": 0.44, "starts_tried": 22}, {"distance_Å": 0.6, "screening": 0.0463, "electrons": "30 σ, 28 π, 10 δ", "spin": 2, "S²": 2.01, "highest_filled_level_eV": -2.51, "dipole_D": 4.08, "next_configuration_eV": 0.3, "starts_tried": 25}, {"distance_Å": 0.7, "screening": 0.0331, "electrons": "30 σ, 29 π, 9 δ", "spin": 2, "S²": 2.06, "highest_filled_level_eV": -3.41, "dipole_D": 4.04, "next_configuration_eV": 0.86, "starts_tried": 22}, {"distance_Å": 0.8, "screening": 0.0237, "electrons": "29 σ, 30 π, 9 δ", "spin": 4, "S²": 6.01, "highest_filled_level_eV": -3.21, "dipole_D": 2.59, "spin_in_other_methods": {"LDA": 2, "PBE0": 2, "ωB97M-V": 2, "MP2": 2, "CCSD(T)": 2}, "next_configuration_eV": 0.03, "starts_tried": 26}, {"distance_Å": 0.9, "screening": 0.0175, "electrons": "29 σ, 30 π, 9 δ", "spin": 4, "S²": 6.01, "highest_filled_level_eV": -3.2, "dipole_D": 3.71, "spin_in_other_methods": {"LDA": 2, "ωB97M-V": 2, "CCSD(T)": 2}, "next_configuration_eV": 0.16, "starts_tried": 25}, {"distance_Å": 1.0, "screening": 0.0134, "electrons": "29 σ, 30 π, 9 δ", "spin": 4, "S²": 6.0, "highest_filled_level_eV": -2.92, "dipole_D": 4.12, "spin_in_other_methods": {"LDA": 2, "PBE0": 2, "ωB97M-V": 2, "MP2": 2, "CCSD(T)": 2}, "next_configuration_eV": 0.03, "starts_tried": 23}, {"distance_Å": 1.1, "screening": 0.0105, "electrons": "30 σ, 30 π, 8 δ", "spin": 2, "S²": 2.03, "highest_filled_level_eV": -3.52, "dipole_D": 5.18, "next_configuration_eV": 0.27, "starts_tried": 20}, {"distance_Å": 1.2, "screening": 0.00826, "electrons": "30 σ, 30 π, 8 δ", "spin": 2, "S²": 2.03, "highest_filled_level_eV": -3.43, "dipole_D": 4.96, "starts_tried": 18}, {"distance_Å": 1.3, "screening": 0.00644, "electrons": "30 σ, 30 π, 8 δ", "spin": 2, "S²": 2.03, "highest_filled_level_eV": -3.4, "dipole_D": 4.98, "starts_tried": 18}, {"distance_Å": 1.4, "screening": 0.00496, "electrons": "30 σ, 30 π, 8 δ", "spin": 2, "S²": 2.03, "highest_filled_level_eV": -3.4, "dipole_D": 5.19, "starts_tried": 17}, {"distance_Å": 1.5, "screening": 0.00378, "electrons": "30 σ, 30 π, 8 δ", "spin": 2, "S²": 2.04, "highest_filled_level_eV": -3.4, "dipole_D": 5.5, "starts_tried": 17}, {"distance_Å": 1.6, "screening": 0.00285, "electrons": "30 σ, 30 π, 8 δ", "spin": 2, "S²": 2.04, "highest_filled_level_eV": -3.4, "dipole_D": 5.83, "starts_tried": 17}, {"distance_Å": 1.8, "screening": 0.0016, "electrons": "30 σ, 30 π, 8 δ", "spin": 2, "S²": 2.04, "highest_filled_level_eV": -3.34, "dipole_D": 6.34, "starts_tried": 17}, {"distance_Å": 2.0, "screening": 0.000861, "electrons": "30 σ, 30 π, 8 δ", "spin": 2, "S²": 2.05, "highest_filled_level_eV": -3.2, "dipole_D": 6.61, "starts_tried": 17}, {"distance_Å": 2.2, "screening": 0.000422, "electrons": "30 σ, 30 π, 8 δ", "spin": 2, "S²": 2.05, "highest_filled_level_eV": -3.04, "dipole_D": 6.77, "starts_tried": 17}, {"distance_Å": 2.4, "screening": 0.000151, "electrons": "30 σ, 30 π, 8 δ", "spin": 2, "S²": 2.04, "highest_filled_level_eV": -2.88, "dipole_D": 6.99, "starts_tried": 15}, {"distance_Å": 2.6, "screening": -1.88e-05, "electrons": "30 σ, 30 π, 8 δ", "spin": 2, "S²": 2.03, "highest_filled_level_eV": -2.73, "dipole_D": 7.35, "next_configuration_eV": 0.85, "starts_tried": 16}, {"distance_Å": 2.8, "screening": -0.000124, "electrons": "30 σ, 30 π, 8 δ", "spin": 2, "S²": 2.02, "highest_filled_level_eV": -2.6, "dipole_D": 7.88, "next_configuration_eV": 0.5, "starts_tried": 16}]}, "convergence_with_the_basis": [{"distance_Å": 0.35, "r²SCAN_eV": {"double_zeta": 3523.2, "triple_zeta": 3478.4, "quadruple_zeta": 3470.3}, "triple_over_quadruple_in_%": 0.2}, {"distance_Å": 0.8, "r²SCAN_eV": {"double_zeta": 309.2, "triple_zeta": 305.3, "quadruple_zeta": 304.9}, "triple_over_quadruple_in_%": 0.1}, {"distance_Å": 1.5, "r²SCAN_eV": {"double_zeta": 26.14, "triple_zeta": 25.95, "quadruple_zeta": 25.9}, "triple_over_quadruple_in_%": 0.2}, {"distance_Å": 2.2, "r²SCAN_eV": {"double_zeta": 2.092, "triple_zeta": 1.974, "quadruple_zeta": 1.962}, "triple_over_quadruple_in_%": 0.6}], "against_VASP": {"about": "How close VASP's PAW files can come. These are other runs than those above: r²SCAN without spin and with Fermi smearing of 0.3 eV, for the pair and its atoms, so that both codes treat spin and occupations alike. The values are free energies. VASP had its PBE-made files, a cubic box of 11 Å and the stated cutoff. Its error is against PySCF with all electrons, and includes those of its frozen cores, its overlapping spheres, its cutoff and its box, and that of PySCF's basis. The box's reached 3.5% in tests with Cs, at 3 eV. VASP's error is given as a percentage only where the all-electron repulsion is over 3 eV. A null is a run that didn't converge or finish, as VASP's may not where its spheres overlap far.", "values": [{"distance_Å": 0.9, "all_electrons_eV": 200.9, "VASP_eV": {"Al and Cs_sv at 400 eV": 162.7, "Al_sv_GW and Cs_sv_GW at 900 eV": 197.1}, "error_in_%": {"Al and Cs_sv at 400 eV": -19.0, "Al_sv_GW and Cs_sv_GW at 900 eV": -1.9}}, {"distance_Å": 1.0, "all_electrons_eV": 138.5, "VASP_eV": {"Al and Cs_sv at 400 eV": 126.0, "Al_sv_GW and Cs_sv_GW at 900 eV": 144.0}, "error_in_%": {"Al and Cs_sv at 400 eV": -9.0, "Al_sv_GW and Cs_sv_GW at 900 eV": 4.0}}, {"distance_Å": 1.1, "all_electrons_eV": 98.75, "VASP_eV": {"Al and Cs_sv at 400 eV": 96.01, "Al_sv_GW and Cs_sv_GW at 900 eV": 109.3}, "error_in_%": {"Al and Cs_sv at 400 eV": -2.8, "Al_sv_GW and Cs_sv_GW at 900 eV": 10.7}}, {"distance_Å": 1.2, "all_electrons_eV": 71.35, "VASP_eV": {"Al and Cs_sv at 400 eV": 71.31, "Al_sv_GW and Cs_sv_GW at 900 eV": 79.6}, "error_in_%": {"Al and Cs_sv at 400 eV": 0.0, "Al_sv_GW and Cs_sv_GW at 900 eV": 11.6}}, {"distance_Å": 1.3, "all_electrons_eV": 51.53, "VASP_eV": {"Al and Cs_sv at 400 eV": 51.95, "Al_sv_GW and Cs_sv_GW at 900 eV": 55.76}, "error_in_%": {"Al and Cs_sv at 400 eV": 0.8, "Al_sv_GW and Cs_sv_GW at 900 eV": 8.2}}, {"distance_Å": 1.4, "all_electrons_eV": 37.03, "VASP_eV": {"Al and Cs_sv at 400 eV": 37.45, "Al_sv_GW and Cs_sv_GW at 900 eV": 39.07}, "error_in_%": {"Al and Cs_sv at 400 eV": 1.1, "Al_sv_GW and Cs_sv_GW at 900 eV": 5.5}}, {"distance_Å": 1.5, "all_electrons_eV": 26.49, "VASP_eV": {"Al and Cs_sv at 400 eV": 26.87, "Al_sv_GW and Cs_sv_GW at 900 eV": 27.38}, "error_in_%": {"Al and Cs_sv at 400 eV": 1.4, "Al_sv_GW and Cs_sv_GW at 900 eV": 3.3}}, {"distance_Å": 1.6, "all_electrons_eV": 18.93, "VASP_eV": {"Al and Cs_sv at 400 eV": 19.28, "Al_sv_GW and Cs_sv_GW at 900 eV": 19.48}, "error_in_%": {"Al and Cs_sv at 400 eV": 1.9, "Al_sv_GW and Cs_sv_GW at 900 eV": 2.9}}, {"distance_Å": 1.8, "all_electrons_eV": 9.71, "VASP_eV": {"Al and Cs_sv at 400 eV": 9.995, "Al_sv_GW and Cs_sv_GW at 900 eV": 10.11}, "error_in_%": {"Al and Cs_sv at 400 eV": 2.9, "Al_sv_GW and Cs_sv_GW at 900 eV": 4.1}}, {"distance_Å": 2.0, "all_electrons_eV": 5.017, "VASP_eV": {"Al and Cs_sv at 400 eV": 5.236, "Al_sv_GW and Cs_sv_GW at 900 eV": 5.204}, "error_in_%": {"Al and Cs_sv at 400 eV": 4.4, "Al_sv_GW and Cs_sv_GW at 900 eV": 3.7}}, {"distance_Å": 2.2, "all_electrons_eV": 2.543, "VASP_eV": {"Al and Cs_sv at 400 eV": 2.721, "Al_sv_GW and Cs_sv_GW at 900 eV": 2.663}}]}, "run_times": ["a free atom's levels in PySCF, in r²SCAN and then Hartree–Fock, to choose its frozen core, 2 runs (1 atoms): 2 to 6 s each on 16 vCPUs (AMD EPYC).", "all-electron runs of a free atom in PySCF: a search of its configurations in r²SCAN, and then LDA, PBE0, ωB97M-V, Hartree–Fock, MP2 and CCSD(T), 2 runs (1 atoms): 12 to 116 s each on 16 vCPUs (AMD EPYC).", "all-electron runs of the pair at each distance in PySCF: a search of its configurations in r²SCAN, and then LDA, PBE0, ωB97M-V, Hartree–Fock, MP2 and CCSD(T) (2 atoms): 4,217 s on 32 vCPUs (Intel Xeon).", "a search of the pair's configurations, in all-electron Hartree–Fock in PySCF (2 atoms): 2,028 s on 16 vCPUs (AMD EPYC).", "all-electron r²SCAN single points without spin in PySCF, of the pair and its atoms (2 atoms): 90 s on 16 vCPUs (AMD EPYC)."]}